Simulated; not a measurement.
{"material": "amorphous Ge₄₄Ag₂₁Te₃₅", "family": "infrared chalcogenide glasses", "design": {"base": "Ge", "second": "Te", "second_percent": 35, "third": "Ag", "third_percent": 21, "fourth": null, "fourth_percent": 0}, "nominal_atomic_percent": {"Ag": 21.0, "Ge": 44.0, "Te": 35.0}, "method": "One cell of this glass, which learned potentials quenched from the melt and DFT then relaxed. One cell's values scatter about the glass's. The melts were cooled under a load, which was chosen to bring six trial glasses near their measured densities. So fast a quench leaves more disorder than a real glass has, and the composition may really crystallise or unmix. VASP then calculated the cells in r²SCAN+rVV10 at one k-point, without spin. A cell counts as relaxed if no force is over 0.15 eV/Å. A learned potential proposes how the ions follow a strain or a field, and directions in which it slides are pinned. That can leave one cell's modulus a fifth too high. The moduli are Voigt's averages, an upper bound. Neighbours are counted within 0.4 Å of the sum of their covalent radii but not across four-membered rings, and their means are over the atoms. The mean bond length averages each kind of bond's median. The formation energy is from the elements' crystals and molecules, whose runs had their own cutoff and k-meshes, with no correction. The electrons' responses are plain r²SCAN's. The spectrum is of independent electrons on a finer mesh, with the empty bands raised by HSE06's shift. Tauc's line is fitted where α is 100,000 to 400,000 per cm. The index is at 1550 nm, from that spectrum alone. The index leaves out the defects' absorption, below the Tauc gap or under 0.25 eV in r²SCAN. A nearly gapless cell's index can be a fifth from the others'.", "check_against_measurements": {"summary": "Against measurements on chalcogenide films and glasses, this method's mean error, and its root-mean-square error in a change, were: density 3% low and 4% (32 cases, and 1 with no value); Young's modulus 14% low and 20% (32 cases); index 7% high and 11% (18 cases); dielectric constant κ 4% high and 24% (8 cases, and 2 with no value); Tauc gap 22% low and 29% (27 cases). Over amorphous materials of all sorts, they were 1% high and 2% for 50 bond lengths, and 1% high and 13% for 53 coordination numbers. Between like materials the Tauc gap did no better than predicting no change. There were too few cases to judge dielectric constant κ. No formation energy or thermal conductivity was compared.", "properties": {"density": {"bar": "met", "least_change_taken_as_resolved": "10%"}, "Young's modulus": {"bar": "missed, with an error in a change of 20%, against a bar of 13% and 44% for predicting no change", "least_change_taken_as_resolved": "22%"}, "refractive index": {"bar": "missed, with an error in a change of 11%, against a bar of 3.5% and 22% for predicting no change", "least_change_taken_as_resolved": "13%"}, "mean bond length": {"bar": "missed, with an error in a change of 2.7% among films, against a bar of 2% and 22% for predicting no change", "least_change_taken_as_resolved": "4%"}, "mean coordination number": {"bar": "missed, with an error in a change of 13% (15% among films), against a bar of 10% and 69% for predicting no change", "least_change_taken_as_resolved": "17%"}}, "failed": {"Tauc gap, between like materials": "an error in a change of 29%, against a bar of 9% and 24% for predicting no change"}}, "atoms_in_the_cell": {"Ag": 20, "Ge": 43, "Te": 34}, "density_g_per_cm3": 6.296, "youngs_modulus_gpa": 45.285, "mean_coordination": 4.33, "mean_bond_length_angstrom": 2.734, "formation_energy_ev_per_atom": 0.091, "bulk_modulus_gpa": 39.711, "shear_modulus_gpa": 17.285, "failures": [], "structure_from_the_learned_potential": {"cubic_cell_side_angstrom": 13.557, "positions_angstrom": {"Ag": [[10.165, 2.524, 7.566], [4.293, 2.755, 3.485], [2.555, 4.307, 1.784], [12.688, 4.64, 11.18], [10.012, 10.403, 3.874], [8.426, 0.48, 1.963], [5.061, 4.974, 7.401], [0.478, 0.154, 5.748], [10.53, 2.942, 10.299], [2.968, 8.52, 11.182], [1.041, 9.069, 3.815], [7.87, 12.767, 12.421], [1.7, 3.532, 11.15], [1.063, 6.261, 6.282], [3.527, 1.592, 9.744], [11.972, 8.719, 11.288], [11.613, 5.128, 0.256], [9.748, 7.42, 12.932], [12.747, 11.478, 4.312], [8.244, 8.851, 9.383]], "Ge": [[12.466, 12.762, 0.469], [10.734, 2.859, 1.162], [0.395, 11.635, 2.053], [8.762, 2.439, 5.303], [0.757, 8.322, 12.716], [13.045, 3.199, 4.156], [6.121, 6.546, 12.678], [1.087, 2.648, 7.074], [9.285, 4.736, 8.747], [3.502, 8.92, 4.858], [6.166, 9.994, 0.871], [8.884, 2.979, 2.828], [11.208, 8.87, 7.403], [0.041, 9.628, 7.75], [0.365, 0.623, 8.498], [8.133, 8.289, 6.674], [8.241, 11.067, 5.993], [6.001, 2.933, 12.72], [4.038, 9.247, 7.315], [3.763, 4.059, 12.96], [5.442, 11.857, 12.777], [12.325, 5.11, 2.726], [11.497, 12.568, 10.189], [6.373, 0.939, 7.179], [11.023, 0.551, 1.949], [4.954, 5.125, 2.501], [7.418, 4.763, 1.993], [9.888, 5.017, 11.87], [10.782, 10.995, 0.127], [1.947, 2.981, 4.7], [13.119, 2.214, 10.301], [10.483, 6.231, 4.098], [2.75, 1.638, 12.664], [6.863, 8.114, 4.491], [12.196, 0.553, 11.943], [7.905, 1.585, 9.152], [9.628, 6.812, 10.064], [2.088, 13.419, 1.949], [11.417, 0.346, 8.113], [3.728, 10.968, 11.188], [7.709, 4.673, 13.069], [4.064, 13.515, 0.428], [4.71, 11.198, 8.811]], "Te": [[1.954, 7.884, 8.373], [9.706, 10.957, 11.263], [1.977, 13.103, 11.159], [2.974, 0.362, 4.311], [11.76, 8.492, 4.722], [4.006, 13.409, 7.558], [5.575, 10.401, 3.953], [4.81, 6.42, 4.834], [6.057, 3.068, 5.646], [5.979, 0.85, 11.027], [8.806, 5.717, 6.129], [1.124, 6.168, 3.511], [12.552, 4.225, 6.593], [13.47, 10.806, 10.106], [11.677, 0.949, 4.47], [11.843, 8.632, 0.636], [2.012, 9.748, 1.169], [8.606, 11.242, 1.712], [0.898, 2.035, 1.047], [0.746, 5.669, 13.243], [4.697, 7.421, 1.143], [1.426, 11.098, 6.097], [7.371, 11.434, 8.591], [5.915, 1.532, 1.507], [9.697, 1.427, 12.54], [12.18, 6.727, 9.392], [2.723, 4.005, 8.584], [7.535, 13.506, 5.016], [4.171, 6.018, 11.046], [5.902, 7.555, 8.203], [6.853, 4.034, 9.441], [7.346, 8.771, 12.217], [10.871, 11.631, 6.594], [8.522, 7.189, 2.435]]}}, "structure_relaxed_by_dft": {"cubic_cell_side_angstrom": 13.638, "positions_angstrom": {"Ag": [[10.148, 2.653, 7.393], [4.232, 2.712, 3.606], [2.468, 4.324, 1.987], [12.738, 4.676, 11.195], [10.178, 10.839, 4.033], [8.788, 0.508, 1.557], [5.098, 5.096, 7.596], [0.745, 0.425, 5.519], [10.818, 2.839, 10.071], [2.885, 8.461, 11.061], [0.892, 9.116, 4.108], [8.092, 12.805, 12.595], [1.732, 3.645, 11.198], [1.858, 5.756, 6.329], [2.346, 1.015, 10.293], [12.45, 8.79, 11.335], [11.607, 5.246, 0.204], [9.833, 7.438, 12.709], [12.78, 11.832, 4.502], [8.173, 8.927, 9.387]], "Ge": [[12.679, 12.81, 0.432], [10.568, 2.903, 1.158], [0.343, 11.728, 2.21], [8.537, 2.56, 5.364], [0.955, 8.33, 12.898], [13.014, 3.349, 4.187], [6.238, 6.638, 12.545], [0.881, 2.723, 7.092], [9.13, 4.59, 9.061], [3.516, 8.962, 4.703], [6.556, 9.722, 1.128], [8.511, 2.97, 2.796], [11.189, 8.969, 7.4], [0.0, 9.66, 7.693], [0.413, 0.536, 8.383], [8.144, 8.352, 6.744], [8.25, 11.175, 6.072], [6.013, 2.928, 12.785], [3.962, 9.439, 7.216], [3.769, 4.298, 13.087], [5.716, 11.705, 13.003], [12.214, 5.229, 2.728], [11.749, 12.678, 10.264], [6.293, 0.928, 7.324], [11.388, 0.715, 1.924], [4.913, 5.222, 2.348], [7.406, 4.972, 1.86], [9.983, 4.956, 11.791], [10.963, 11.066, 0.066], [1.885, 3.367, 4.78], [13.375, 2.187, 10.318], [10.367, 6.433, 4.033], [2.95, 1.859, 12.816], [6.897, 8.151, 4.496], [12.452, 0.585, 12.055], [7.963, 1.373, 9.246], [9.559, 6.9, 10.047], [2.181, 13.401, 2.053], [11.517, 0.603, 8.32], [4.11, 10.684, 11.274], [7.763, 4.681, 13.01], [3.907, 13.373, 0.252], [4.654, 11.305, 8.838]], "Te": [[1.979, 7.948, 8.263], [9.89, 11.113, 11.27], [2.206, 12.468, 12.014], [3.233, 0.184, 4.35], [11.675, 8.629, 4.706], [3.83, 0.076, 8.003], [5.629, 10.44, 3.787], [4.819, 6.453, 4.742], [5.914, 3.127, 5.835], [6.117, 0.634, 11.308], [8.944, 5.779, 6.188], [1.007, 6.202, 3.658], [12.388, 4.271, 6.622], [0.112, 10.897, 10.042], [11.801, 0.975, 4.536], [11.865, 8.59, 0.495], [1.892, 9.68, 1.443], [8.909, 11.44, 1.759], [1.046, 2.016, 1.122], [0.803, 5.552, 13.335], [4.711, 7.508, 0.891], [1.371, 11.2, 6.086], [7.336, 11.523, 8.655], [6.248, 1.712, 1.683], [9.902, 1.485, 12.537], [12.126, 6.792, 9.441], [2.647, 4.047, 8.508], [7.453, 13.615, 5.108], [4.221, 6.03, 10.987], [5.83, 7.701, 8.164], [6.713, 3.756, 9.667], [7.436, 8.922, 12.129], [10.839, 11.782, 6.785], [8.455, 7.455, 2.265]]}}, "run_times": ["melt and quench on the learned potential PET-MAD-S 1.6 (with VASP's single points, to correct its pressure), 6 runs (97 to 103 atoms): 5,592 to 7,290 s each on 4 vCPUs (AMD EPYC).", "r²SCAN+rVV10 relaxation in VASP, 6 runs (97 to 103 atoms): 644 to 1,365 s each on 16 vCPUs (AMD EPYC, Intel Xeon).", "a step, with no result, 4 runs: 88 to 173 s each on 16 vCPUs (AMD EPYC).", "r²SCAN+rVV10 elastic constants in VASP, 6 runs (97 to 103 atoms): 708 to 1,649 s each on 16 vCPUs (AMD EPYC, Intel Xeon).", "HSE06 levels in VASP, 4 runs (97 to 103 atoms): 208 to 447 s each on 16 vCPUs (AMD EPYC).", "r²SCAN optical spectrum in VASP, 4 runs (97 to 103 atoms): 455 to 873 s each on 16 vCPUs (AMD EPYC, Intel Xeon)."]}